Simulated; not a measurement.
{"series": "H₂ molecules in amorphous In–Ga–Zn oxides with In:Zn = 1:1", "what_changes": "Ga's share of the cations, and the rate of cooling where the members' names differ in it", "about": "These values are gathered from the members' own records, and the series may have further members that aren't given here. A pair of members is compared in the methods that have both. The methods disagree on it if two put it in opposite orders, each by more than any stated margin, and it's otherwise too close to tell if one is within that margin. Signs are counted likewise. A percentage is null where the mean size is within the margin. Agreement between methods doesn't show that they're right.", "quantities": [{"quantity": "the mean over sites of the formation energy at charge 0, where H₂ stays whole, in eV", "methods_and_checks": ["Plane-wave PAW DFT, in periodic amorphous cells of about 72 metal atoms that a learned potential quenched and r²SCAN relaxed. r²SCAN found the structures, and the hybrids are single points there. DD-PBE0 has 1/ε∞ of exact exchange, and HISS is a double range-separated hybrid. \"HSE06, relaxed\" is no single point, but has each structure converged again in HSE06. At each charge DFT relaxed starting structures about the site, and for a full shell that stayed there a learned potential proposed more. The lowest form at the site was taken, which needn't be the lowest in the cell. Where hops were searched, it then settled, step by step, into any lower minimum that it reaches with its electrons kept, either over less than 0.2 eV or, if that minimum is no hop away, by a way no higher than its lowest hop. Values are for the settled form unless they say otherwise. Only intact H₂ was searched, and a split pair may lie lower. Its turning is treated as a harmonic vibration, which is crude in a wide void. A formation energy has the Fermi level at the conduction edge, counts O from ½O₂ and H from ½H₂ at rest, and has Kumagai and Oba's correction for a charge's images. A level (q/q′) is the Fermi level at which those charges tie. Levels are counted from the same method's conduction edge in the perfect cell, with its atoms at rest, so a negative one is in the gap and a positive one in the band. A site that has no such form, as one that traps nothing, has no value. Two sites of a cell that give the same values, as where they lead to one form, count once. The methods share their sites, so they can agree on a difference that is only the sites' scatter, and the margin is only about one standard error of a difference. From each method's conduction edge, 29 levels lay on average 0.57 eV higher in r²SCAN than in the RPA with G₀W₀'s edge, and 0.40 higher in HSE06 (19 and 14% of G₀W₀'s gap). DD-PBE0's and HISS's differed from the RPA's by 2 and 5% of it (root mean squares), though their gaps are 17% wider. In a larger sample r²SCAN's offset from the RPA was about 60% greater in Ga₂O₃ than in In-rich films, and HSE06's 35% (from seven and eight levels), so both probably understate a fall in levels with Ga. Shallow forms may ionise in a larger cell, and are commonest in films with little Ga. We found no measured energy of H₂ in such a film, so that is unchecked. In crystalline ZnO, r²SCAN's harmonic H–H stretch was 1.4% under the one that measured lines imply."], "members": [{"member": "In:Ga:Zn = 1:0:1, cooled at 10 K/ps", "note": "Over 7 of 7 sites, with a standard error of about 0.04.", "r²SCAN": 0.18, "HSE06": 0.29, "DD-PBE0": 0.28, "HISS": 0.21, "HSE06, relaxed": 0.29}, {"member": "In:Ga:Zn = 2:1:2, cooled at 10 K/ps", "note": "Over 4 of 7 sites, with a standard error of about 0.06.", "r²SCAN": 0.16, "HSE06": 0.26, "DD-PBE0": 0.25, "HISS": 0.19, "HSE06, relaxed": 0.26}, {"member": "In:Ga:Zn = 1:1:1, cooled at 10 K/ps", "note": "Over 8 of 8 sites, with a standard error of about 0.03.", "r²SCAN": 0.09, "HSE06": 0.2, "DD-PBE0": 0.18, "HISS": 0.14, "HSE06, relaxed": 0.2}, {"member": "In:Ga:Zn = 1:2:1, cooled at 10 K/ps", "note": "Over 8 of 8 sites, with a standard error of about 0.03.", "r²SCAN": 0.1, "HSE06": 0.21, "DD-PBE0": 0.19, "HISS": 0.15, "HSE06, relaxed": 0.21}, {"member": "In:Ga:Zn = 1:4:1, cooled at 10 K/ps", "note": "Over 8 of 8 sites, with a standard error of about 0.03.", "r²SCAN": 0.19, "HSE06": 0.3, "DD-PBE0": 0.28, "HISS": 0.23, "HSE06, relaxed": 0.3}], "agreement": {"margin": 0.08, "all methods": {"on_each_member's_sign": {"agree": 5, "disagree": 0}, "on_each_pair's_order": {"agree": 1, "disagree": 0, "too_close_to_tell": 9}}, "HSE06 against r²SCAN": {"on_each_member's_sign": {"agree": 5, "disagree": 0}, "on_each_pair's_order": {"agree": 3, "disagree": 0, "too_close_to_tell": 7}, "mean_difference": 0.108, "mean_absolute_difference_as_percent_of_the_mean_size": 75.0, "mean_absolute_difference_in_changes_between_members_as_percent_of_their_mean_size": null}, "DD-PBE0 against r²SCAN": {"on_each_member's_sign": {"agree": 5, "disagree": 0}, "on_each_pair's_order": {"agree": 3, "disagree": 0, "too_close_to_tell": 7}, "mean_difference": 0.092, "mean_absolute_difference_as_percent_of_the_mean_size": 63.9, "mean_absolute_difference_in_changes_between_members_as_percent_of_their_mean_size": null}, "HISS against r²SCAN": {"on_each_member's_sign": {"agree": 5, "disagree": 0}, "on_each_pair's_order": {"agree": 1, "disagree": 0, "too_close_to_tell": 9}, "mean_difference": 0.04, "mean_absolute_difference_as_percent_of_the_mean_size": 27.8, "mean_absolute_difference_in_changes_between_members_as_percent_of_their_mean_size": null}, "HSE06, relaxed against r²SCAN": {"on_each_member's_sign": {"agree": 5, "disagree": 0}, "on_each_pair's_order": {"agree": 3, "disagree": 0, "too_close_to_tell": 7}, "mean_difference": 0.108, "mean_absolute_difference_as_percent_of_the_mean_size": 75.0, "mean_absolute_difference_in_changes_between_members_as_percent_of_their_mean_size": null}}}, {"quantity": "the mean over sites of the barrier of the lowest hop found at charge 0 (from H₂ to one H on metal and a hydroxyl), in eV", "methods_and_checks": ["Plane-wave PAW DFT, in periodic amorphous cells of about 72 metal atoms that a learned potential quenched and r²SCAN relaxed. r²SCAN found the structures, and the hybrids are single points there. DD-PBE0 has 1/ε∞ of exact exchange, and HISS is a double range-separated hybrid. \"HSE06, relaxed\" is no single point, but has each structure converged again in HSE06. At each charge DFT relaxed starting structures about the site, and for a full shell that stayed there a learned potential proposed more. The lowest form at the site was taken, which needn't be the lowest in the cell. Where hops were searched, it then settled, step by step, into any lower minimum that it reaches with its electrons kept, either over less than 0.2 eV or, if that minimum is no hop away, by a way no higher than its lowest hop. Values are for the settled form unless they say otherwise. Only intact H₂ was searched, and a split pair may lie lower. Its turning is treated as a harmonic vibration, which is crude in a wide void. A hop moves an O or H by over 1.5 Å to another site, or changes what an H is bonded to. It keeps any trapped electrons at every minimum and saddle on its way, and in r²SCAN has a barrier back of at least 0.15 eV. Its barrier is r²SCAN's highest saddle over the start, with no zero-point energy or correction for images. Where it has several, those within 0.1 eV of that one were tested too, and some lower ones, as where its prefactor is large. Its rate adds the waiting time over any of them that lengthens the wait by a quarter or more in some method. An untested one may still be the slowest. A rate is along that one way, and counts no time in any minimum but the start. A hop's end may fall further. A single hop may be undone, so these aren't the activation energies of diffusion. A hop is a site's lowest of its sort in r²SCAN, even where the defect would sooner ionise. A site has no value where none of that sort was converged, and may have none where its search suggests a lower one, so those that have one needn't be typical. Nor has it one in a method in which the hop is shallow, with a filled level at its start or a counted saddle over the conduction edge or within 0.3 eV of it. Two sites of a cell that give the same values, as where they lead to one form, count once. The methods share their sites, so they can agree on a difference that is only the sites' scatter, and the margin is only about one standard error of a difference. Against the RPA at the same structures, 36 barriers of defects with H were on average 12% lower in r²SCAN, and 7 to 8% in HSE06 and DD-PBE0, while HISS's scattered by 12%. For 24 of bare vacancies, the root mean square difference was 5% in HSE06 and DD-PBE0, 10% in r²SCAN and 14% in HISS. Converged again in cells eight times as large, in r²SCAN at the lower cutoff, 61 barriers moved by 0.10 eV (root mean square; 12% of their mean), and most where the defect rearranges the film widely. Nine more had saddles whose filled level lay over r²SCAN's conduction edge or within 0.3 eV of it, and at least four of those ionised. Even with their electrons kept at the defect, the nine fell by 25% on average (17% in HSE06 at those structures), and two by over 75%. We found no measured barrier or rate that is known to be this defect's, so these values are unchecked. Models of films' anneals and transistors' drift that were built on like calculations have missed their tests against measurements."], "members": [{"member": "In:Ga:Zn = 1:0:1, cooled at 10 K/ps", "note": "Over 7 of 7 sites, with a standard error of about 0.07.", "r²SCAN": 0.41, "HSE06": 0.42, "DD-PBE0": 0.42, "HISS": 0.51, "HSE06, relaxed": 0.42}, {"member": "In:Ga:Zn = 2:1:2, cooled at 10 K/ps", "note": "Over 4 of 7 sites, with a standard error of about 0.02.", "r²SCAN": 0.41, "HSE06": 0.4, "DD-PBE0": 0.42, "HISS": 0.52, "HSE06, relaxed": 0.4}, {"member": "In:Ga:Zn = 1:1:1, cooled at 10 K/ps", "note": "Over 8 of 8 sites, with a standard error of about 0.05.", "r²SCAN": 0.51, "HSE06": 0.5, "DD-PBE0": 0.52, "HISS": 0.58, "HSE06, relaxed": 0.5}, {"member": "In:Ga:Zn = 1:2:1, cooled at 10 K/ps", "note": "Over 7 of 8 sites, with a standard error of about 0.09.", "r²SCAN": 0.55, "HSE06": 0.56, "DD-PBE0": 0.57, "HISS": 0.62, "HSE06, relaxed": 0.56}, {"member": "In:Ga:Zn = 1:4:1, cooled at 10 K/ps", "note": "Over 8 of 8 sites, with a standard error of about 0.12.", "r²SCAN": 0.75, "HSE06": 0.79, "DD-PBE0": 0.82, "HISS": 0.92, "HSE06, relaxed": 0.79}], "agreement": {"margin": 0.16, "all methods": {"on_each_member's_sign": {"agree": 5, "disagree": 0}, "on_each_pair's_order": {"agree": 4, "disagree": 0, "too_close_to_tell": 6}}, "HSE06 against r²SCAN": {"on_each_member's_sign": {"agree": 5, "disagree": 0}, "on_each_pair's_order": {"agree": 4, "disagree": 0, "too_close_to_tell": 6}, "mean_difference": 0.008, "mean_absolute_difference_as_percent_of_the_mean_size": 3.0, "mean_absolute_difference_in_changes_between_members_as_percent_of_their_mean_size": 14.6}, "DD-PBE0 against r²SCAN": {"on_each_member's_sign": {"agree": 5, "disagree": 0}, "on_each_pair's_order": {"agree": 4, "disagree": 0, "too_close_to_tell": 6}, "mean_difference": 0.024, "mean_absolute_difference_as_percent_of_the_mean_size": 4.6, "mean_absolute_difference_in_changes_between_members_as_percent_of_their_mean_size": 15.9}, "HISS against r²SCAN": {"on_each_member's_sign": {"agree": 5, "disagree": 0}, "on_each_pair's_order": {"agree": 4, "disagree": 0, "too_close_to_tell": 6}, "mean_difference": 0.104, "mean_absolute_difference_as_percent_of_the_mean_size": 19.8, "mean_absolute_difference_in_changes_between_members_as_percent_of_their_mean_size": 29.3}, "HSE06, relaxed against r²SCAN": {"on_each_member's_sign": {"agree": 5, "disagree": 0}, "on_each_pair's_order": {"agree": 4, "disagree": 0, "too_close_to_tell": 6}, "mean_difference": 0.008, "mean_absolute_difference_as_percent_of_the_mean_size": 3.0, "mean_absolute_difference_in_changes_between_members_as_percent_of_their_mean_size": 14.6}}}, {"quantity": "the mean over sites of log10 of the rate per second of the lowest hop found at charge 0 (from H₂ to one H on metal and a hydroxyl), at 400 °C", "methods_and_checks": ["Plane-wave PAW DFT, in periodic amorphous cells of about 72 metal atoms that a learned potential quenched and r²SCAN relaxed. r²SCAN found the structures, and the hybrids are single points there. DD-PBE0 has 1/ε∞ of exact exchange, and HISS is a double range-separated hybrid. \"HSE06, relaxed\" is no single point, but has each structure converged again in HSE06. At each charge DFT relaxed starting structures about the site, and for a full shell that stayed there a learned potential proposed more. The lowest form at the site was taken, which needn't be the lowest in the cell. Where hops were searched, it then settled, step by step, into any lower minimum that it reaches with its electrons kept, either over less than 0.2 eV or, if that minimum is no hop away, by a way no higher than its lowest hop. Values are for the settled form unless they say otherwise. Only intact H₂ was searched, and a split pair may lie lower. Its turning is treated as a harmonic vibration, which is crude in a wide void. A hop moves an O or H by over 1.5 Å to another site, or changes what an H is bonded to. It keeps any trapped electrons at every minimum and saddle on its way, and in r²SCAN has a barrier back of at least 0.15 eV. Its barrier is r²SCAN's highest saddle over the start, with no zero-point energy or correction for images. Where it has several, those within 0.1 eV of that one were tested too, and some lower ones, as where its prefactor is large. Its rate adds the waiting time over any of them that lengthens the wait by a quarter or more in some method. An untested one may still be the slowest. A rate is along that one way, and counts no time in any minimum but the start. A hop's end may fall further. A single hop may be undone, so these aren't the activation energies of diffusion. A hop is a site's lowest of its sort in r²SCAN, even where the defect would sooner ionise. A site has no value where none of that sort was converged, and may have none where its search suggests a lower one, so those that have one needn't be typical. Nor has it one in a method in which the hop is shallow, with a filled level at its start or a counted saddle over the conduction edge or within 0.3 eV of it. Rates are from harmonic transition-state theory with quantum modes and no thermal expansion, times Skodje and Truhlar's tunnelling factor for a parabolic barrier. A prefactor is one saddle's rate divided by exp(−barrier/kT), so it includes the zero-point energy, which the barrier leaves out. Every method's rate has r²SCAN's prefactor, in which any other mode within 15 cm⁻¹ of zero counts as 15. Two sites of a cell that give the same values, as where they lead to one form, count once. The methods share their sites, so they can agree on a difference that is only the sites' scatter, and the margin is only about one standard error of a difference. Against the RPA at the same structures, 36 barriers of defects with H were on average 12% lower in r²SCAN, and 7 to 8% in HSE06 and DD-PBE0, while HISS's scattered by 12%. For 24 of bare vacancies, the root mean square difference was 5% in HSE06 and DD-PBE0, 10% in r²SCAN and 14% in HISS. Converged again in cells eight times as large, in r²SCAN at the lower cutoff, 61 barriers moved by 0.10 eV (root mean square; 12% of their mean), and most where the defect rearranges the film widely. Nine more had saddles whose filled level lay over r²SCAN's conduction edge or within 0.3 eV of it, and at least four of those ionised. Even with their electrons kept at the defect, the nine fell by 25% on average (17% in HSE06 at those structures), and two by over 75%. We found no measured barrier or rate that is known to be this defect's, so these values are unchecked. Models of films' anneals and transistors' drift that were built on like calculations have missed their tests against measurements."], "members": [{"member": "In:Ga:Zn = 1:0:1, cooled at 10 K/ps", "note": "Over 7 of 7 sites, with a standard error of about 0.57.", "r²SCAN": 9.5, "HSE06": 9.4, "DD-PBE0": 9.4, "HISS": 8.7, "HSE06, relaxed": 9.4}, {"member": "In:Ga:Zn = 2:1:2, cooled at 10 K/ps", "note": "Over 4 of 7 sites, with a standard error of about 0.21.", "r²SCAN": 9.5, "HSE06": 9.6, "DD-PBE0": 9.5, "HISS": 8.7, "HSE06, relaxed": 9.6}, {"member": "In:Ga:Zn = 1:1:1, cooled at 10 K/ps", "note": "Over 8 of 8 sites, with a standard error of about 0.47.", "r²SCAN": 8.7, "HSE06": 8.7, "DD-PBE0": 8.7, "HISS": 8.2, "HSE06, relaxed": 8.7}, {"member": "In:Ga:Zn = 1:2:1, cooled at 10 K/ps", "note": "Over 7 of 8 sites, with a standard error of about 0.66.", "r²SCAN": 7.9, "HSE06": 7.8, "DD-PBE0": 7.7, "HISS": 7.3, "HSE06, relaxed": 7.7}, {"member": "In:Ga:Zn = 1:4:1, cooled at 10 K/ps", "note": "Over 8 of 8 sites, with a standard error of about 0.86.", "r²SCAN": 6.6, "HSE06": 6.4, "DD-PBE0": 6.2, "HISS": 5.4, "HSE06, relaxed": 6.4}], "agreement": {"margin": 1.22, "all methods": {"on_each_member's_sign": {"agree": 5, "disagree": 0}, "on_each_pair's_order": {"agree": 6, "disagree": 0, "too_close_to_tell": 4}}, "HSE06 against r²SCAN": {"on_each_member's_sign": {"agree": 5, "disagree": 0}, "on_each_pair's_order": {"agree": 6, "disagree": 0, "too_close_to_tell": 4}, "mean_difference": -0.06, "mean_absolute_difference_as_percent_of_the_mean_size": 1.2, "mean_absolute_difference_in_changes_between_members_as_percent_of_their_mean_size": 9.5}, "DD-PBE0 against r²SCAN": {"on_each_member's_sign": {"agree": 5, "disagree": 0}, "on_each_pair's_order": {"agree": 6, "disagree": 0, "too_close_to_tell": 4}, "mean_difference": -0.14, "mean_absolute_difference_as_percent_of_the_mean_size": 1.7, "mean_absolute_difference_in_changes_between_members_as_percent_of_their_mean_size": 13.5}, "HISS against r²SCAN": {"on_each_member's_sign": {"agree": 5, "disagree": 0}, "on_each_pair's_order": {"agree": 6, "disagree": 0, "too_close_to_tell": 4}, "mean_difference": -0.78, "mean_absolute_difference_as_percent_of_the_mean_size": 9.2, "mean_absolute_difference_in_changes_between_members_as_percent_of_their_mean_size": 21.6}, "HSE06, relaxed against r²SCAN": {"on_each_member's_sign": {"agree": 5, "disagree": 0}, "on_each_pair's_order": {"agree": 6, "disagree": 0, "too_close_to_tell": 4}, "mean_difference": -0.08, "mean_absolute_difference_as_percent_of_the_mean_size": 1.4, "mean_absolute_difference_in_changes_between_members_as_percent_of_their_mean_size": 10.8}}}, {"quantity": "the mean over sites of the barrier of the lowest hop found at charge 0 (H₂ moves to another place), in eV", "methods_and_checks": ["Plane-wave PAW DFT, in periodic amorphous cells of about 72 metal atoms that a learned potential quenched and r²SCAN relaxed. r²SCAN found the structures, and the hybrids are single points there. DD-PBE0 has 1/ε∞ of exact exchange, and HISS is a double range-separated hybrid. \"HSE06, relaxed\" is no single point, but has each structure converged again in HSE06. At each charge DFT relaxed starting structures about the site, and for a full shell that stayed there a learned potential proposed more. The lowest form at the site was taken, which needn't be the lowest in the cell. Where hops were searched, it then settled, step by step, into any lower minimum that it reaches with its electrons kept, either over less than 0.2 eV or, if that minimum is no hop away, by a way no higher than its lowest hop. Values are for the settled form unless they say otherwise. Only intact H₂ was searched, and a split pair may lie lower. Its turning is treated as a harmonic vibration, which is crude in a wide void. A hop moves an O or H by over 1.5 Å to another site, or changes what an H is bonded to. It keeps any trapped electrons at every minimum and saddle on its way, and in r²SCAN has a barrier back of at least 0.15 eV. Its barrier is r²SCAN's highest saddle over the start, with no zero-point energy or correction for images. Where it has several, those within 0.1 eV of that one were tested too, and some lower ones, as where its prefactor is large. Its rate adds the waiting time over any of them that lengthens the wait by a quarter or more in some method. An untested one may still be the slowest. A rate is along that one way, and counts no time in any minimum but the start. A hop's end may fall further. A single hop may be undone, so these aren't the activation energies of diffusion. A hop is a site's lowest of its sort in r²SCAN, even where the defect would sooner ionise. A site has no value where none of that sort was converged, and may have none where its search suggests a lower one, so those that have one needn't be typical. Nor has it one in a method in which the hop is shallow, with a filled level at its start or a counted saddle over the conduction edge or within 0.3 eV of it. Two sites of a cell that give the same values, as where they lead to one form, count once. The methods share their sites, so they can agree on a difference that is only the sites' scatter, and the margin is only about one standard error of a difference. Against the RPA at the same structures, 36 barriers of defects with H were on average 12% lower in r²SCAN, and 7 to 8% in HSE06 and DD-PBE0, while HISS's scattered by 12%. For 24 of bare vacancies, the root mean square difference was 5% in HSE06 and DD-PBE0, 10% in r²SCAN and 14% in HISS. Converged again in cells eight times as large, in r²SCAN at the lower cutoff, 61 barriers moved by 0.10 eV (root mean square; 12% of their mean), and most where the defect rearranges the film widely. Nine more had saddles whose filled level lay over r²SCAN's conduction edge or within 0.3 eV of it, and at least four of those ionised. Even with their electrons kept at the defect, the nine fell by 25% on average (17% in HSE06 at those structures), and two by over 75%. We found no measured barrier or rate that is known to be this defect's, so these values are unchecked. Models of films' anneals and transistors' drift that were built on like calculations have missed their tests against measurements."], "members": [{"member": "In:Ga:Zn = 1:0:1, cooled at 10 K/ps", "note": "Over 6 of 7 sites, with a standard error of about 0.13.", "r²SCAN": 1.13, "HSE06": 1.09, "DD-PBE0": 1.09, "HISS": 1.07, "HSE06, relaxed": 1.09}, {"member": "In:Ga:Zn = 2:1:2, cooled at 10 K/ps", "note": "Over 4 of 7 sites, with a standard error of about 0.14.", "r²SCAN": 0.73, "HSE06": 0.73, "DD-PBE0": 0.73, "HISS": 0.75, "HSE06, relaxed": 0.73}, {"member": "In:Ga:Zn = 1:1:1, cooled at 10 K/ps", "note": "Over 8 of 8 sites, with a standard error of about 0.16.", "r²SCAN": 0.91, "HSE06": 0.91, "DD-PBE0": 0.91, "HISS": 0.94, "HSE06, relaxed": 0.91}, {"member": "In:Ga:Zn = 1:2:1, cooled at 10 K/ps", "note": "Over 7 of 8 sites, with a standard error of about 0.17.", "r²SCAN": 0.96, "HSE06": 0.95, "DD-PBE0": 0.95, "HISS": 0.98, "HSE06, relaxed": 0.95}, {"member": "In:Ga:Zn = 1:4:1, cooled at 10 K/ps", "note": "Over 7 of 8 sites, with a standard error of about 0.22.", "r²SCAN": 1.08, "HSE06": 1.08, "DD-PBE0": 1.09, "HISS": 1.12, "HSE06, relaxed": 1.08}], "agreement": {"margin": 0.3, "all methods": {"on_each_member's_sign": {"agree": 5, "disagree": 0}, "on_each_pair's_order": {"agree": 2, "disagree": 0, "too_close_to_tell": 8}}, "HSE06 against r²SCAN": {"on_each_member's_sign": {"agree": 5, "disagree": 0}, "on_each_pair's_order": {"agree": 2, "disagree": 0, "too_close_to_tell": 8}, "mean_difference": -0.01, "mean_absolute_difference_as_percent_of_the_mean_size": 1.0, "mean_absolute_difference_in_changes_between_members_as_percent_of_their_mean_size": null}, "DD-PBE0 against r²SCAN": {"on_each_member's_sign": {"agree": 5, "disagree": 0}, "on_each_pair's_order": {"agree": 2, "disagree": 0, "too_close_to_tell": 8}, "mean_difference": -0.008, "mean_absolute_difference_as_percent_of_the_mean_size": 1.2, "mean_absolute_difference_in_changes_between_members_as_percent_of_their_mean_size": null}, "HISS against r²SCAN": {"on_each_member's_sign": {"agree": 5, "disagree": 0}, "on_each_pair's_order": {"agree": 2, "disagree": 0, "too_close_to_tell": 8}, "mean_difference": 0.01, "mean_absolute_difference_as_percent_of_the_mean_size": 3.5, "mean_absolute_difference_in_changes_between_members_as_percent_of_their_mean_size": null}, "HSE06, relaxed against r²SCAN": {"on_each_member's_sign": {"agree": 5, "disagree": 0}, "on_each_pair's_order": {"agree": 2, "disagree": 0, "too_close_to_tell": 8}, "mean_difference": -0.01, "mean_absolute_difference_as_percent_of_the_mean_size": 1.0, "mean_absolute_difference_in_changes_between_members_as_percent_of_their_mean_size": null}}}, {"quantity": "the mean over sites of log10 of the rate per second of the lowest hop found at charge 0 (H₂ moves to another place), at 400 °C", "methods_and_checks": ["Plane-wave PAW DFT, in periodic amorphous cells of about 72 metal atoms that a learned potential quenched and r²SCAN relaxed. r²SCAN found the structures, and the hybrids are single points there. DD-PBE0 has 1/ε∞ of exact exchange, and HISS is a double range-separated hybrid. \"HSE06, relaxed\" is no single point, but has each structure converged again in HSE06. At each charge DFT relaxed starting structures about the site, and for a full shell that stayed there a learned potential proposed more. The lowest form at the site was taken, which needn't be the lowest in the cell. Where hops were searched, it then settled, step by step, into any lower minimum that it reaches with its electrons kept, either over less than 0.2 eV or, if that minimum is no hop away, by a way no higher than its lowest hop. Values are for the settled form unless they say otherwise. Only intact H₂ was searched, and a split pair may lie lower. Its turning is treated as a harmonic vibration, which is crude in a wide void. A hop moves an O or H by over 1.5 Å to another site, or changes what an H is bonded to. It keeps any trapped electrons at every minimum and saddle on its way, and in r²SCAN has a barrier back of at least 0.15 eV. Its barrier is r²SCAN's highest saddle over the start, with no zero-point energy or correction for images. Where it has several, those within 0.1 eV of that one were tested too, and some lower ones, as where its prefactor is large. Its rate adds the waiting time over any of them that lengthens the wait by a quarter or more in some method. An untested one may still be the slowest. A rate is along that one way, and counts no time in any minimum but the start. A hop's end may fall further. A single hop may be undone, so these aren't the activation energies of diffusion. A hop is a site's lowest of its sort in r²SCAN, even where the defect would sooner ionise. A site has no value where none of that sort was converged, and may have none where its search suggests a lower one, so those that have one needn't be typical. Nor has it one in a method in which the hop is shallow, with a filled level at its start or a counted saddle over the conduction edge or within 0.3 eV of it. Rates are from harmonic transition-state theory with quantum modes and no thermal expansion, times Skodje and Truhlar's tunnelling factor for a parabolic barrier. A prefactor is one saddle's rate divided by exp(−barrier/kT), so it includes the zero-point energy, which the barrier leaves out. Every method's rate has r²SCAN's prefactor, in which any other mode within 15 cm⁻¹ of zero counts as 15. Two sites of a cell that give the same values, as where they lead to one form, count once. The methods share their sites, so they can agree on a difference that is only the sites' scatter, and the margin is only about one standard error of a difference. Against the RPA at the same structures, 36 barriers of defects with H were on average 12% lower in r²SCAN, and 7 to 8% in HSE06 and DD-PBE0, while HISS's scattered by 12%. For 24 of bare vacancies, the root mean square difference was 5% in HSE06 and DD-PBE0, 10% in r²SCAN and 14% in HISS. Converged again in cells eight times as large, in r²SCAN at the lower cutoff, 61 barriers moved by 0.10 eV (root mean square; 12% of their mean), and most where the defect rearranges the film widely. Nine more had saddles whose filled level lay over r²SCAN's conduction edge or within 0.3 eV of it, and at least four of those ionised. Even with their electrons kept at the defect, the nine fell by 25% on average (17% in HSE06 at those structures), and two by over 75%. We found no measured barrier or rate that is known to be this defect's, so these values are unchecked. Models of films' anneals and transistors' drift that were built on like calculations have missed their tests against measurements."], "members": [{"member": "In:Ga:Zn = 1:0:1, cooled at 10 K/ps", "note": "Over 6 of 7 sites, with a standard error of about 1.36.", "r²SCAN": 3.6, "HSE06": 3.9, "DD-PBE0": 3.9, "HISS": 4.0, "HSE06, relaxed": 3.9}, {"member": "In:Ga:Zn = 2:1:2, cooled at 10 K/ps", "note": "Over 4 of 7 sites, with a standard error of about 1.27.", "r²SCAN": 6.9, "HSE06": 6.9, "DD-PBE0": 6.9, "HISS": 6.7, "HSE06, relaxed": 6.9}, {"member": "In:Ga:Zn = 1:1:1, cooled at 10 K/ps", "note": "Over 8 of 8 sites, with a standard error of about 1.25.", "r²SCAN": 5.5, "HSE06": 5.5, "DD-PBE0": 5.5, "HISS": 5.3, "HSE06, relaxed": 5.5}, {"member": "In:Ga:Zn = 1:2:1, cooled at 10 K/ps", "note": "Over 7 of 8 sites, with a standard error of about 1.44.", "r²SCAN": 4.9, "HSE06": 4.9, "DD-PBE0": 4.9, "HISS": 4.7, "HSE06, relaxed": 4.9}, {"member": "In:Ga:Zn = 1:4:1, cooled at 10 K/ps", "note": "Over 7 of 8 sites, with a standard error of about 1.63.", "r²SCAN": 4.2, "HSE06": 4.2, "DD-PBE0": 4.1, "HISS": 3.9, "HSE06, relaxed": 4.2}], "agreement": {"margin": 2.3, "all methods": {"on_each_member's_sign": {"agree": 5, "disagree": 0}, "on_each_pair's_order": {"agree": 2, "disagree": 0, "too_close_to_tell": 8}}, "HSE06 against r²SCAN": {"on_each_member's_sign": {"agree": 5, "disagree": 0}, "on_each_pair's_order": {"agree": 2, "disagree": 0, "too_close_to_tell": 8}, "mean_difference": 0.06, "mean_absolute_difference_as_percent_of_the_mean_size": 1.2, "mean_absolute_difference_in_changes_between_members_as_percent_of_their_mean_size": null}, "DD-PBE0 against r²SCAN": {"on_each_member's_sign": {"agree": 5, "disagree": 0}, "on_each_pair's_order": {"agree": 2, "disagree": 0, "too_close_to_tell": 8}, "mean_difference": 0.04, "mean_absolute_difference_as_percent_of_the_mean_size": 1.6, "mean_absolute_difference_in_changes_between_members_as_percent_of_their_mean_size": null}, "HISS against r²SCAN": {"on_each_member's_sign": {"agree": 5, "disagree": 0}, "on_each_pair's_order": {"agree": 2, "disagree": 0, "too_close_to_tell": 8}, "mean_difference": -0.1, "mean_absolute_difference_as_percent_of_the_mean_size": 5.2, "mean_absolute_difference_in_changes_between_members_as_percent_of_their_mean_size": null}, "HSE06, relaxed against r²SCAN": {"on_each_member's_sign": {"agree": 5, "disagree": 0}, "on_each_pair's_order": {"agree": 2, "disagree": 0, "too_close_to_tell": 8}, "mean_difference": 0.06, "mean_absolute_difference_as_percent_of_the_mean_size": 1.2, "mean_absolute_difference_in_changes_between_members_as_percent_of_their_mean_size": null}}}]}